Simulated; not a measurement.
{"formula": "Hf5ZnIn4", "space_group": "P4/mmm", "property": "orbital make-up of the electronic states", "method": {"name": "r²SCAN, with Löwdin's projections of the states", "program": "our DFT code", "known_error": "In our tests on 61 crystals, our DFT code and VASP agreed within 0.05 eV on a centre and 1 point on a share nine times in ten, but another choice of orbitals often changes a share by 10 to 60% of itself, and typically moves a centre by 0.1 eV, or by 0.3 for an early metal's d and 0.7 for a metal's p."}, "notes": ["Our DFT code projects the states on free atoms' orbitals, made orthogonal by Löwdin's method, and our own script averages over energy, so counts and shares are approximate.", "A shell's centre is the mean energy of the middle 80% of its filled states, over all its element's atoms, and its marks are the means around their 10% and 90% points. Its count includes its share of the bonds, so a formally empty shell has one too.", "In our tests against measurement (in arXiv:1505.05245 and arXiv:2007.11150), r²SCAN put the d states of Zn and Cd 1.6 to 3.2 eV too high.", "Energies are from the Fermi level, and states are counted down to −17 eV. A shell may have gaps between its marks, so its centre is a mean and needn't be a level. Weight in a distant band can pull a mark far out, and the centre too.", "Densities of states are of both spins, and are converged to about 5%, except beside narrow peaks and in dips. Those at the Fermi level are averaged over about 0.1 eV, so beside a steep edge they take in its tail.", "The rest of the states lies in shells that aren't named, such as most elements' outer s, or in no orbital, as between the atoms. Most metals' empty p shells aren't projected on, so their neighbours' counts and shares take in part of that weight.", "These states are calculated without spin–orbit coupling, which would split Hf 5d and In 5p."], "structure": {"cell": {"a": 3.089, "c": 21.602}, "sites": [["Hf", "1a", 0, 0, 0], ["Hf", "2g", 0, 0, 0.2063], ["Hf", "2g", 0, 0, 0.4138], ["Zn", "1d", 0.5, 0.5, 0.5], ["In", "2h", 0.5, 0.5, 0.1033], ["In", "2h", 0.5, 0.5, 0.3093]], "relaxed_in": "r²SCAN", "starting_structure": "a calculated one from the Alexandria database"}, "values": {"filled_shells": {"Hf 5d": {"electrons_per_atom": 3.2, "centre_eV": -1.81, "lower_mark_eV": -5.3, "upper_mark_eV": -0.3}, "Zn 3d": {"electrons_per_atom": 9.9, "centre_eV": -7.3, "lower_mark_eV": -7.5, "upper_mark_eV": -7.1}, "In 5s": {"electrons_per_atom": 1.0, "centre_eV": -6.39, "lower_mark_eV": -8.9, "upper_mark_eV": -3.0}, "In 5p": {"electrons_per_atom": 2.3, "centre_eV": -3.2, "lower_mark_eV": -7.2, "upper_mark_eV": -0.9}}, "states_at_the_fermi_level_per_eV_per_atom": 0.58, "mean_states_per_eV_per_atom_in_ranges_from_the_fermi_level": {"−1.5 to 0 eV": 0.7, "−0.3 to 0 eV": 0.68, "0 to 0.3 eV": 0.54, "0 to 1.5 eV": 0.48}, "shares_at_the_fermi_level_percent": {"Hf 5d": 78, "In 5p": 12, "In 5s": 1, "the rest": 8}, "states_at_the_fermi_level_per_eV_per_atom_of_its_element": {"Hf 5d": 0.91, "Zn 3d": 0.023, "In 5s": 0.02, "In 5p": 0.18}}, "ground_state": {"method": "r²SCAN", "program": "our DFT code", "energy_above_hull_meV_per_atom": 19, "magnetic_order": "none"}, "notes_on_the_results": {"notes": ["Within 1.5 eV of the Fermi level the density of states, per eV and atom and averaged over about 0.1 eV, is highest (1.00) at −0.75 eV. It stays above half of that from −1.18 to +0.47 eV. Within 1.5 eV of the Fermi level it is lowest (0.35) at +1.05 eV."]}, "run_times": {"this_property": ["Our DFT code, r²SCAN single point with density of states (10 atoms, 432 k-points, 1,323-point k-mesh for the density of states): 25 s on 16 vCPUs (AMD EPYC)."]}}